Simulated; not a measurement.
{"formula": "HfSnO4", "space_group": "Cmmm", "property": "large polarons", "method": {"name": "r²SCAN, by Fröhlich's model and Feynman's solution of it, from the band masses, the Born charges and the vibrations at Γ", "program": "dft", "known_error": "In our tests on six simple semiconductors and halides, the electrons' coupling lay within 20% of the value that follows from measurements in five (listed by Devreese, arXiv:cond-mat/0004497) and was half of it in CuCl (whose measured phonon we took from memory), and holes, edges of d or f bands and compounds of Pb, Bi or Po weren't tested."}, "notes": ["Spin–orbit coupling is left out. Where an edge is made of the levels of Hf or Sn, other than s levels, it can change that carrier's mass severalfold, and the other values change with the mass.", "Masses are in electron masses, at the polar phonons' energy from each band edge, and α is the Fröhlich coupling. The model leaves out short-range forces, which can trap a carrier whatever its α.", "The remaining notes are on the crystal's structure and ground state.", "The gap in r²SCAN is typically 20 to 30% too narrow, by our tests."], "caution": "Some of these results are doubtful; see the notes after them.", "structure": {"cell": {"a": 6.779, "b": 6.831, "c": 3.201}, "sites": [["Hf", "2a", 0, 0, 0], ["Sn", "2c", 0.5, 0, 0.5], ["O", "4h", 0.1957, 0, 0.5], ["O", "4i", 0, 0.3062, 0]], "relaxed_in": "r²SCAN", "starting_structure": "a calculated one, made by putting other elements into a structure from the Materials Project or the Crystallography Open Database and relaxing it with the learned potential PET-OMat"}, "values": {"electron_frohlich_coupling": 1.47, "electron_polaron_binding_meV": 113, "electron_polaron_mass_m_e": 0.48, "hole_frohlich_coupling": 3.25, "hole_polaron_binding_meV": 257, "hole_polaron_mass_m_e": 3.6, "mean_longitudinal_polar_phonon_meV": 76}, "ground_state": {"method": "r²SCAN", "program": "dft", "energy_above_hull_meV_per_atom": 26, "magnetic_order": "none"}, "notes_on_the_results": {"notes": ["ε∞ is 4.18 and ε₀ is 16.4, and 1/ε∞ − 1/ε₀, as a mean over directions, is 0.179. The longitudinal polar modes that screen most lie between 46 and 91 meV.", "Electrons, at Γ: the conductivity mass is 0.37, and α uses ⟨√m⟩² = 0.37. Summed over the polar modes, α is 1.47, and with a mean phonon of 76 meV the length √(ħ/2mω) is 11.7 Å. The polaron is bound by 113 meV, and its mass is 0.48.", "Holes, at Γ: the conductivity mass is 1.8, and α uses ⟨√m⟩² = 1.8. Summed over the polar modes, α is 3.25, and with a mean phonon of 76 meV the length √(ħ/2mω) is 5.3 Å. The polaron is bound by 257 meV, and its mass is 3.6. So heavy a carrier, with so short a length, may really be a small polaron, which this model doesn't describe."]}, "run_times": {"this_property": ["r²SCAN DFPT Γ-point phonons, permittivity and Born charges with their ground state (6 atoms, 128 k-points, further k-points of its own for the field's response): 26 s on 4 vCPUs (Intel Xeon 6975P-C).", "r²SCAN single point with band energies (6 atoms, 128 k-points, bands at 56 k-points): 9 s on 4 vCPUs (AMD EPYC).", "Together these used 2.3 vCPU-minutes."]}}